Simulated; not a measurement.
{"formula": "Ag0.733Cu0.267AlO2", "space_group": "R-3m", "property": "random alloy", "of": {"alloy": "Ag1-xCuxAlO2", "x": 0.267}, "method": {"name": "r²SCAN on a special quasirandom cell of 120 atoms, at 0 K and without the entropy of mixing; the gap is HSE06's without spin–orbit coupling, self-consistent on one k-point, plus what a dense mesh adds in the end members, and with degenerate band edges averaged", "program": "The DFT code, and icet 4.0 for the arrangement", "known_error": "In our tests on 80 compounds of Cu or Ag, HSE06 missed the measured gap by 0.35 eV on average, and was usually too narrow."}, "notes": ["The distances are means over each shared site's 2 nearest atoms.", "The formation energy is relative to fcc Cu, fcc Ag, fcc Al and O₂ molecules.", "r²SCAN binds monovalent Cu in oxides too weakly against divalent Cu and the metal, by about 0.1 eV for each Cu atom in our test against measurement. So it makes Cu₂O unstable against CuO and Cu, though the real one is stable.", "Coordinates of k are in the reciprocal axes of the conventional cell."], "values": {"band_gap_eV": 2.87, "band_gap_with_spin_orbit_eV": 2.86, "gap_type": null, "bowing_at_this_x_eV": null, "end_members_gaps_in_this_structure_eV": {"AgAlO2": 2.8, "CuAlO2": 3.5}, "mixing_energy_meV_per_atom": 10.8, "interaction_parameter_eV_per_shared_site": 0.22, "formation_energy_eV_per_atom": -2.199, "density_g_per_cm3": 6.01, "volume_Å3_per_atom": 10.7, "volume_above_vegards_law_percent": 0.0, "mean_nearest_neighbour_distances_Å": {"Ag–O": 2.09, "Cu–O": 1.93}}, "structure": {"cell": {"a": 2.869, "c": 18.017}, "sites": [[{"Ag": 0.733, "Cu": 0.267}, "3a", 0, 0, 0], ["Al", "3b", 0, 0, 0.5], ["O", "6c", 0, 0, 0.1135]], "relaxed_in": "r²SCAN", "starting_structure": "one between the relaxed AgAlO2 and CuAlO2, both begun in the structure of AgAlO2, which is a calculated one from the Materials Cloud three-dimensional crystals database, as copied in the data set Massive Atomic Diversity"}, "ground_state": {"method": "r²SCAN", "program": "dft", "energy_above_hull_meV_per_atom": 25}, "notes_on_the_results": {"notes": ["The valence top has only 49% of its weight at zone-boundary point k = (0, 0.5, 1), unlike an end member's, so the gap counts as neither direct nor indirect. It may be narrower in a larger cell.", "The bowing has no value, since a band edge is unlike the end members'. Taken as they stand, the gaps would give 0.73 eV.", "That figure is of the gap from zone-boundary point k = (0, 0.5, 1) to Γ, which is 2.81 eV in AgAlO2 and 3.55 in CuAlO2.", "Among measured and predicted phases the hull is of AgAlO2 (P6_3/mmc), Al2O3 (R-3c), CuO (C2/c) and Ag, and lies 14 meV per atom below the end members in this structure, from which the mixing energy is taken.", "The structure is the supercell's average, in AgAlO2's symmetry, and the atoms lie up to 0.15 Å from its sites. A learned potential took the relaxation's first steps, and DFT finished it."]}, "run_times": {"this_property": ["r²SCAN single point, 3 runs (4 atoms): from 5 s (1,024 k-points) to 6 s (240 k-points) on 4 vCPUs (AMD EPYC), summing to 17 s.", "r²SCAN relaxation (4 atoms, 256 k-points, 5 steps): 5 s on 4 vCPUs (AMD EPYC).", "r²SCAN single point with band energies, 2 runs (4 atoms, 256 k-points): 4 s (bands at 155 k-points) and 4 s (bands at 28 k-points) on 4 vCPUs (AMD EPYC).", "The learned potential PET-MAD, first guess at the structure, which DFT may not use (4 atoms): 14 s on 4 vCPUs (Intel Xeon).", "r²SCAN single point, 3 runs (4 atoms): from 3 s (240 k-points) to 4 s (1,323 k-points) on 4 vCPUs (AMD EPYC), summing to 11 s.", "r²SCAN relaxation (4 atoms, 256 k-points, 6 steps): 4 s on 4 vCPUs (AMD EPYC).", "r²SCAN relaxation (120 atoms, 2×2×2 k-mesh, 4 steps): 32 s on 16 vCPUs (AMD EPYC).", "r²SCAN single point with band energies, 4 runs (4 atoms): from 2 s (30 k-points, bands at 7 k-points) to 3 s (256 k-points, bands at 50 k-points) on 4 vCPUs (AMD EPYC), summing to 10 s.", "r²SCAN single point with band energies (120 atoms, 1 k-point, bands at 25 k-points): 2.0 min on 16 vCPUs (Intel Xeon).", "The learned potential PET-MAD, relaxations of the shaken end members, with the choice of their supercell (120 atoms): 45 s on 4 vCPUs (AMD EPYC).", "HSE06 single point with band energies, 4 runs (4 atoms, bands at 7 k-points): from 8 s (256 k-points) to 8 s (30 k-points) on 16 vCPUs (Intel Xeon), summing to 32 s.", "icet and the learned potential PET-MAD, search for a special quasirandom structure, and its relaxation to start DFT from (120 atoms): 44 s on 4 vCPUs (AMD EPYC).", "r²SCAN+SOC single point with band energies, 2 runs (4 atoms, 30 k-points, bands at 7 k-points): 3 s each on 4 vCPUs (AMD EPYC).", "HSE06 single point with unfolded bands (120 atoms, 1 k-point, bands at 7 k-points): 94 min on 16 vCPUs (Intel Xeon).", "Together these used 26 vCPU-hours.", "Its runs, timed or not, include those on its pure end members."]}}